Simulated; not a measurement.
{"formula": "Zr3Rh2CuAl3", "space_group": "P-62m", "property": "orbital make-up of the electronic states", "method": {"name": "r²SCAN, with Löwdin's projections of the states", "program": "our DFT code", "known_error": "In our tests on 61 crystals, our DFT code and VASP agreed within 0.05 eV on a centre and 1 point on a share nine times in ten, but another choice of orbitals often changes a share by 10 to 60% of itself, and typically moves a centre by 0.1 eV, or by 0.3 for an early metal's d and 0.7 for a metal's p."}, "notes": ["Our DFT code projects the states on free atoms' orbitals, made orthogonal by Löwdin's method, and our own script averages over energy, so counts and shares are approximate.", "A shell's centre is the mean energy of the middle 80% of its filled states, over all its element's atoms, and its marks are the means around their 10% and 90% points. Its count includes its share of the bonds, so a formally empty shell has one too.", "Energies are from the Fermi level, and states are counted down to −12 eV, or −17 for Zr 4d and Al 3p. A shell may have gaps between its marks, so its centre is a mean and needn't be a level. Weight in a distant band can pull a mark far out, and the centre too.", "Densities of states are of both spins, and are converged to about 5%, except beside narrow peaks and in dips. Those at the Fermi level are averaged over about 0.1 eV, so beside a steep edge they take in its tail.", "The rest of the states lies in shells that aren't named, such as most elements' outer s, or in no orbital, as between the atoms. Most metals' empty p shells aren't projected on, so their neighbours' counts and shares take in part of that weight."], "structure": {"cell": {"a": 7.163, "c": 3.434}, "sites": [["Zr", "3f", 0.4057, 0, 0], ["Rh", "2d", "1/3", "2/3", 0.5], ["Cu", "1a", 0, 0, 0], ["Al", "3g", 0.7478, 0, 0.5]], "relaxed_in": "r²SCAN", "starting_structure": "a calculated one from the Open Quantum Materials Database"}, "values": {"filled_shells": {"Zr 4d": {"electrons_per_atom": 3.0, "centre_eV": -2.53, "lower_mark_eV": -5.0, "upper_mark_eV": -0.5}, "Rh 4d": {"electrons_per_atom": 8.3, "centre_eV": -3.07, "lower_mark_eV": -4.2, "upper_mark_eV": -1.5}, "Cu 3d": {"electrons_per_atom": 9.7, "centre_eV": -4.06, "lower_mark_eV": -4.9, "upper_mark_eV": -3.2}, "Al 3p": {"electrons_per_atom": 2.4, "centre_eV": -2.97, "lower_mark_eV": -6.2, "upper_mark_eV": -0.6}}, "states_at_the_fermi_level_per_eV_per_atom": 0.31, "mean_states_per_eV_per_atom_in_ranges_from_the_fermi_level": {"−1.5 to 0 eV": 0.59, "−0.3 to 0 eV": 0.43, "0 to 0.3 eV": 0.25, "0 to 1.5 eV": 0.59}, "shares_at_the_fermi_level_percent": {"Zr 4d": 46, "Rh 4d": 22, "Al 3p": 17, "Cu 3d": 2, "the rest": 13}, "states_at_the_fermi_level_per_eV_per_atom_of_its_element": {"Zr 4d": 0.42, "Rh 4d": 0.3, "Cu 3d": 0.047, "Al 3p": 0.16}}, "ground_state": {"method": "r²SCAN", "program": "our DFT code", "energy_above_hull_meV_per_atom": 7, "magnetic_order": "none"}, "notes_on_the_results": {"notes": ["Within 1.5 eV of the Fermi level the density of states, per eV and atom and averaged over about 0.1 eV, is highest (0.94) at +1.40 eV. Within 1.5 eV of the Fermi level it is lowest (0.24) at +0.15 eV."]}, "run_times": {"this_property": ["Our DFT code, r²SCAN single point with density of states (9 atoms, 360 k-points, 2,299-point k-mesh for the density of states): 20 s on 16 vCPUs (AMD EPYC)."]}}